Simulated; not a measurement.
{"formula": "Ca3Mg4Cu2", "space_group": "C2/m", "property": "optical response and colour of a metal", "method": {"name": "r²SCAN", "program": "dft", "known_error": "In our tests on 21 metals, its reflectance near 633 nm missed the measured one by 4 percentage points in the median, but by 19 to 28 in copper, TiN and AuAl₂, and in an earlier test by 38 in VN."}, "notes": ["The spectrum is that of independent particles, without local fields or spin–orbit coupling. The free electrons' damping isn't calculated, but taken as 0.1 eV. The transitions between bands are smeared by 0.1 eV, and their lifetimes, which would smooth peaks and dips, are left out.", "A reflectance is a flat surface's at normal incidence, and the colour is that of its mirror reflection in daylight. They and ε are means over polarisations. The film is free-standing and has that mean ε, and the sunlight is AM1.5G. The sphere is far smaller than the wavelength, and a value for a range is a mean over photon energy.", "r²SCAN puts the filled d bands of Cu too high, so any transitions from them begin too low, in a true metal by some tenths of an eV.", "The lowest plasmon is taken as the first energy at which ε₁ rises through zero with an ε₂ under 2, or under 5 if that zero is sharp. The strongest peak of energy loss can lie far higher. Over 8 eV ε₁ often grazes zero, so the plasmon can be many eV wide, and another zero could have counted. Its energy hasn't been tested against measurement."], "values": {"unscreened_plasma_energy_of_free_electrons_eV": 4.38, "least_unscreened_plasma_energy_over_polarisations_eV": 3.99, "polarisation_of_plasmon_and_onset": "in the direction in which the crystal conducts best", "lowest_plasmon_eV": 10.22, "interband_onset_eV": null, "reflectance_percent": {"450 nm": 71, "550 nm": 78, "633 nm": 79, "650 nm": 79}, "permittivity_at_633_nm": {"ε1": -15, "ε2": 8.7}, "interband_ε2": {"0.5 eV": 103, "0.75 eV": 67, "1 eV": 35, "1.25 eV": 21, "1.5 eV": 14, "2 eV": 8.0, "3 eV": 3.8, "5 eV": 2.5}, "plasmonic_quality_−ε1/ε2_at_633_nm": 1.7, "colour_CIELAB": {"L*": 91, "a*": -1, "b*": 5, "C*": 5}, "sunlight_absorbed_by_an_opaque_piece_percent": 21, "daylight_through_a_10_nm_film_percent": 42, "width_of_hyperbolic_range_eV": 0.0, "absorption_of_a_small_sphere_in_water_um2_per_um3": {"400 to 700 nm": 31, "700 to 1350 nm": 3.2}, "mean_interband_ε2_from_800_to_2500_nm": 43}, "structure": {"cell": {"a": 16.093, "b": 3.86, "c": 7.492, "beta": 95.62}, "sites": [["Ca", "2a", 0, 0, 0], ["Ca", "4i", 0.1567, 0, 0.36], ["Mg", "4i", 0.1996, 0, 0.8552], ["Mg", "4i", 0.4424, 0, 0.3244], ["Cu", "4i", 0.3643, 0, 0.9545]], "relaxed_in": "r²SCAN", "starting_structure": "a calculated one from the Alexandria database"}, "ground_state": {"method": "r²SCAN", "program": "dft", "energy_above_hull_meV_per_atom": 117, "magnetic_order": "none"}, "notes_on_the_results": {"notes": ["The free electrons' plasma energy is 4.38 eV (4.6 along b, 4.5 at 9° from a and 4.0 nearly perpendicular to the ab plane). The plasmon is given for light polarised in the direction in which the crystal conducts best. With the transitions between bands, the lowest plasmon lies at 10.22 eV, where that polarisation's ε₁ rises through zero and ε₂, with the free electrons' part, is 0.32.", "For light polarised in the direction in which the crystal conducts best, the ε₂ of the transitions between bands is already over 1 at 0.3 eV, the lowest energy that is looked at, so no onset is given. A clear window, in which it stays under 1 just above the plasmon, is looked for only where the plasmon lies under 5 eV.", "At 633 nm, depending on the polarisation, the reflectance runs from 77 to 83%, a contrast of 6 points.", "The absorption of a small sphere of it in water has no strong, clear peak between 0.5 and 5 eV, but rises to 168 μm² per μm³ by 5 eV. The sphere's plasmon needs ε₁ near −3.5 and a small ε₂."]}, "run_times": {"this_property": ["r²SCAN single point with independent-particle optics (9 atoms, 270 k-points, 136 bands, k·p interpolation between the k-points): 3.6 min on 4 vCPUs (Intel Xeon)."]}}